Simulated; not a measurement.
{"formula": "CrRh2S4", "space_group": "P4_122", "property": "band gap", "method": {"name": "HSE06, without phonons or spin–orbit coupling", "program": "dft", "known_error": "In our tests on 44 magnetic insulators of 3d metals, HSE06 missed the measured gap, mostly an edge of absorption, by 0.7 eV on average, and was usually too wide."}, "notes": ["Whether the gap is direct is judged in the zone of the magnetic cell, which is twice as large as the crystal's primitive cell and folds its bands.", "HSE06 can open a false gap in a magnetic chalcogenide, pnictide or intermetallic compound of V, Cr, Fe, Co or Ni that is really a metal, or make a real gap far too wide: in one of our tests three times the measured one.", "The remaining notes are on the crystal's structure and ground state.", "Without a U, r²SCAN can turn an insulating sulfide or selenide with moments into a metal, as r²SCAN did GaV₄S₈ in our tests, though most such metals had no gap in HSE06 either.", "r²SCAN can give a metal moments that are too large, or that the real one lacks, and can choose the wrong order."], "caution": "Some of these results are doubtful; see the notes after them.", "structure": {"cell": {"a": 6.915, "c": 10.012}, "sites": [["Cr", "4a", 0, 0.2472, 0], ["Rh", "4b", 0.5, 0.2466, 0], ["Rh", "4c", 0.2543, 0.2543, 0.375], ["S", "8d", 0.0104, 0.2494, 0.7623], ["S", "8d", 0.2537, 0.4842, 0.9877]], "relaxed_in": "r²SCAN", "starting_structure": "a calculated one from the Alexandria database"}, "values": {"band_gap_eV": 0.18, "gap_type": "direct", "least_direct_gap_eV": 0.18}, "ground_state": {"method": "r²SCAN", "program": "dft", "energy_above_hull_meV_per_atom": 114, "band_gap_eV": 0.0, "magnetic_order": "antiferromagnetic", "kind_of_order_is_decided_in_this_method": false}, "notes_on_the_results": {"notes": ["The moments change markedly in HSE06: one on Rh is 1.31 μB, against 0.51 μB in r²SCAN.", "The remaining notes are on the crystal's structure and ground state.", "Another structure of this formula, one built by analogy with a form of CrRh₂Se₄, in space group C2/m, lies 26 meV per atom below the crystal.", "The magnetic order is undecided, since the lowest states are too close to rank with confidence."]}, "run_times": {"this_property": ["HSE06 single point with band energies, 4 runs (56 atoms, 4 k-points, spin-polarised): from 2.6 min (bands at 3 k-points) to 4.2 min (bands at 8 k-points) on 32 vCPUs (Intel Xeon), summing to 13 min.", "PBEsol+U single point, 8 runs (56 atoms, 4 k-points, spin-polarised): 30 to 78 s each on 4 vCPUs (Intel Xeon), summing to 7.7 min.", "PBEsol+U search for the lowest filling of the orbitals (56 atoms, 4 k-points, spin-polarised, light settings): 3.5 min on 4 vCPUs (Intel Xeon).", "Together these used 7.9 vCPU-hours."]}}